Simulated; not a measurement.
{"formula": "Ba2MnPuO6", "space_group": "Fm-3m", "property": "band gap", "method": {"name": "HSE06, without phonons or spin–orbit coupling", "program": "dft", "known_error": "We have no test on such magnets, and in our tests on four magnetic dioxides of actinides HSE06 missed the measured gap by 0.3 eV on average."}, "notes": ["The least direct gap is taken within one spin.", "HSE06 can hold up moments and open a false gap in a compound that is really a metal, as many with one d electron or a mixed valence are.", "Spin–orbit coupling, which is left out, splits a partly filled f shell, and may change this gap markedly.", "The remaining notes are on the crystal's structure and ground state.", "A partly filled 5f shell has several states in r²SCAN, and a calculation can end in one that is up to 0.1 eV per atom above the lowest, with another gap and another ranking of the magnetic orders.", "r²SCAN puts the filled 5f levels of plutonium too high and the empty ones too low, so the real gap may be much wider than r²SCAN's, as it was by 1.5 to 2 eV in our tests of three dioxides.", "r²SCAN+U can choose the wrong magnetic order, or give one to a crystal that really has none."], "caution": "The crystal's structure or ground state is in some doubt; see the notes after the results.", "values": {"band_gap_eV": 0.63, "gap_type": "indirect", "valence_top_at": "X", "conduction_bottom_at": "L", "least_direct_gap_eV": 0.85, "least_direct_gap_at": "X", "band_gap_with_spin_orbit_eV": null, "sizes_of_the_largest_moments_within_atomic_spheres_μB": {"Mn": 3.9, "Pu": 2.71, "O": 0.1}}, "structure": {"cell": {"a": 8.372}, "sites": [["Ba", "8c", 0.25, 0.25, 0.25], ["Mn", "4a", 0, 0, 0], ["Pu", "4b", 0.5, 0.5, 0.5], ["O", "24e", 0.2492, 0, 0]], "relaxed_in": "r²SCAN+U (U = 1.7 eV on Mn)", "starting_structure": "a calculated one from the Materials Project"}, "ground_state": {"method": "r²SCAN+U", "program": "dft", "energy_above_hull_meV_per_atom": 22, "band_gap_eV": 0.43, "band_gap_with_spin_orbit_eV": 0.42, "magnetic_order": "ferromagnetic"}, "notes_on_the_results": {"notes": ["Both edges belong to the majority spin.", "HSE06 with spin–orbit coupling isn't set up here for magnets. The change that the coupling makes in r²SCAN+U would leave a gap of 0.62 eV, but what it does to this partly filled shell there needn't hold in HSE06.", "The remaining notes are on the crystal's structure and ground state.", "Another structure of this formula, one from the Materials Project in space group I4/mmm, lies 16 meV per atom below the crystal.", "The ground state's moments on plutonium are the spins alone, without the orbital moments that spin–orbit coupling brings. The real moments on plutonium, and their order, may be quite different, or they may vanish.", "A distortion to a lower symmetry strains the crystal by up to 0.4% and shifts atoms by up to 0.01 Å, which is averaged out in the structure that is given."]}, "run_times": {"this_property": ["HSE06 single point with band energies, 2 runs (10 atoms, 4×4×4 k-mesh, spin-polarised): 71 s (bands at 2 k-points) and 79 s (bands at 3 k-points) on 16 vCPUs (Intel Xeon).", "PBEsol+U single point, 6 runs (10 atoms, 16 k-points, spin-polarised): 5 to 15 s each on 4 vCPUs (Intel Xeon), summing to 63 s.", "PBEsol+U search for the lowest filling of the orbitals (10 atoms, 16 k-points, spin-polarised, light settings): 30 s on 4 vCPUs (Intel Xeon).", "Together these used 46 vCPU-minutes."]}}